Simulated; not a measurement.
{"formula": "Mg3AgAu", "space_group": "Pm-3m", "property": "relaxed structure and formation energy", "method": {"name": "r²SCAN", "program": "dft", "known_error": "On alloys and other crystals with few anions or none in our tests, it missed measured formation enthalpies by 0.05 eV per atom and volumes by 1.5% on average. Its competing phases and elements may have used any of our builds. Put on one zero, their energies agreed within 0.13 meV per atom in nine of ten, but about one magnetic run in fifty ended in another state."}, "notes": ["A learned potential took the relaxation's first steps, and DFT finished it. No distortion of lower symmetry was looked for, except any that an order of spins or orbitals brings, so the crystal may be unstable against one.", "The values with spin–orbit coupling rest on a further run, with no atom moved. All the others leave it out.", "The hull is built from a list of measured and predicted phases of these elements, in the same method. Most of those were relaxed by a learned potential and then loosely by DFT, which in a few left the potential's cell as it was.", "In our tests the cohesive energies of 22 transition metals missed by 0.4 eV per atom on average, and a compound carries its elements' errors in proportion.", "The states at the Fermi level are averaged over about 0.1 eV.", "A label such as Mg1 counts that element's sites, in the structure's order.", "The formation energy is relative to hcp Mg, fcc Ag and fcc Au.", "Our list of phases has no other structure of this formula, so none was compared."], "structure": {"cell": {"a": 6.579}, "sites": [["Mg", "1a", 0, 0, 0], ["Mg", "8g", 0.2644, 0.2644, 0.2644], ["Ag", "3d", 0.5, 0, 0], ["Au", "3c", 0, 0.5, 0.5]], "relaxed_in": "r²SCAN", "before_relaxation": {"source": "a calculated one from the Alexandria database", "space_group": "Pm-3m", "cell": {"a": 6.637}, "sites": [["Mg", "1a", 0, 0, 0], ["Mg", "8g", 0.264, 0.264, 0.264], ["Ag", "3d", 0.5, 0, 0], ["Au", "3c", 0, 0.5, 0.5]]}}, "values": {"formation_energy_eV_per_atom": -0.344, "energy_above_hull_meV_per_atom": 48, "cohesive_energy_eV_per_atom": 2.63, "band_gap_eV": 0.0, "states_at_fermi_level_per_eV_per_atom": 0.32, "unenhanced_sommerfeld_coefficient_mJ_per_K2_per_mol_of_atoms": 0.76, "density_g_per_cm3": 6.61, "volume_Å3_per_atom": 18.98, "magnetic_order": "none", "formation_energy_with_spin_orbit_eV_per_atom": -0.353, "band_gap_with_spin_orbit_eV": 0.0, "states_at_fermi_level_with_spin_orbit_per_eV_per_atom": 0.33, "dimensions_of_bonding": 3, "is_polar": false, "nearest_neighbours_Å": {"Mg–Au": 2.8, "Mg–Ag": 2.91, "Mg–Mg": 3.01}, "neighbours": {"Mg1": "8 Mg at 3.01 Å and 6 Ag at 3.29 Å", "Mg2": "3 Au at 2.80 Å, 3 Ag at 2.91 Å and 4 Mg (1 at 3.01 and 3 at 3.10 Å)", "Ag": "10 Mg (8 at 2.91 and 2 at 3.29 Å) and 4 Au at 3.29 Å", "Au": "8 Mg at 2.80 Å and 4 Ag at 3.29 Å [distorted cuboctahedron]"}, "lowest_mixture_of_other_formulas": [{"formula": "Mg2Au", "space_group": "Pnma", "share_of_atoms": 0.6, "formation_energy_eV_per_atom": -0.512}, {"formula": "MgAg", "space_group": "Pm-3m", "share_of_atoms": 0.4, "formation_energy_eV_per_atom": -0.212, "structure_is_by_analogy": true}], "energy_above_that_mixture_meV_per_atom": 48}, "notes_on_the_results": {"notes": ["No lower state came from starting with parallel spins."]}, "run_times": {"relaxation_and_ground_state": ["The learned potential PET-MAD, first guess at the structure, which DFT may not use (15 atoms): 15 s on 4 vCPUs (AMD EPYC).", "r²SCAN single point, 5 runs (15 atoms): from 11 s (108 k-points, light settings) to 29 s (500 k-points) on 4 vCPUs (Intel Xeon), summing to 93 s.", "r²SCAN relaxation (15 atoms, 128 k-points, 4 steps): 22 s on 4 vCPUs (Intel Xeon).", "r²SCAN single point with band energies (15 atoms, 256 k-points, bands at 48 k-points): 16 s on 16 vCPUs (Intel Xeon).", "r²SCAN single point with density of states (15 atoms, 5×5×5 k-mesh, 10×10×10 k-mesh for the density of states): 10 s on 16 vCPUs (Intel Xeon).", "r²SCAN+SOC single point with density of states (15 atoms, 5×5×5 k-mesh, 10×10×10 k-mesh for the density of states): 37 s on 16 vCPUs (Intel Xeon).", "Together these used 25 vCPU-minutes."]}}